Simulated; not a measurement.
{"formula": "Hf3NbRh2", "space_group": "P4/mmm", "property": "Bader charges", "method": {"name": "r²SCAN, with Bader's analysis of the density", "program": "our DFT code", "known_error": "In our tests on over 100 crystals, our DFT code's and VASP's mean charges of an element differed by 0.01 e in the median, and by about 0.3 e at most, in perchlorates, where our DFT code's match a calculation with all the electrons."}, "notes": ["Sites are numbered by element in the order of the structure's list, and are given only where an element's atoms differ by 0.05 e or more.", "A Bader charge is not an oxidation state: in a salt it's usually smaller, and in an alloy it also counts how the atoms share the space.", "Our own script averages the atoms' charges, and gives any maximum of the density on a bond between two like atoms of a non-metal or metalloid to those atoms.", "Electrons between the atoms, as in an electride, count as an atom's unless the density has a maximum there.", "The values leave out spin–orbit coupling."], "values": {"mean_charges_e": {"Hf": 1.25, "Nb": -0.54, "Rh": -1.61}, "charges_of_unlike_sites_e": {"Hf1": 1.65, "Hf2": 1.06}, "mean_basin_volumes_Å3": {"Hf": 14.7, "Nb": 20.9, "Rh": 21.5}}, "structure": {"cell": {"a": 3.288, "c": 10.007}, "sites": [["Hf", "1a", 0, 0, 0], ["Hf", "2g", 0, 0, 0.3221], ["Nb", "1d", 0.5, 0.5, 0.5], ["Rh", "2h", 0.5, 0.5, 0.154]], "relaxed_in": "r²SCAN", "starting_structure": "a calculated one from the Alexandria database"}, "ground_state": {"method": "r²SCAN", "program": "our DFT code", "energy_above_hull_meV_per_atom": 26, "magnetic_order": "none"}, "run_times": {"this_property": ["Our DFT code, r²SCAN single point with Bader charges (6 atoms, 864 k-points): 26 s on 4 vCPUs (AMD EPYC)."]}}